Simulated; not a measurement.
{"formula": "Sr2RuGaN", "space_group": "P4/mmm", "property": "Mössbauer parameters", "of": {"nucleus": "99Ru"}, "method": {"name": "r²SCAN", "program": "dft", "known_error": "In our tests its isomer shifts missed 11 measured ones by 0.06 mm/s on average, of a range of 1.9."}, "notes": ["The parameters are for atoms at rest. Velocities are for the γ ray of 89.4 keV. The coupling is eQVzz, for the excited level's tabulated quadrupole moment Q of +231 mb (Stone, IAEA, INDC(NDS)-0833, 2021).", "The isomer shift is against Ru metal, from the density at the nucleus by a straight line that is fitted to the measured shifts of 11 sites. Four of those are complex ions, which we calculated in salts of our own choice. We haven't compared this nucleus's calculated couplings with measured ones."], "structure": {"cell": {"a": 5.371, "c": 3.805}, "sites": [["Sr", "2e", 0, 0.5, 0.5], ["Ru", "1a", 0, 0, 0], ["Ga", "1c", 0.5, 0.5, 0], ["N", "1b", 0, 0, 0.5]], "relaxed_in": "r²SCAN", "starting_structure": "a calculated one from the Alexandria database"}, "values": {"sites": {"Ru": {"isomer_shift_mm_per_s": -0.09, "quadrupole_coupling_mm_per_s": -1.41, "Vzz_1e21_V_per_m2": -18.2, "asymmetry": 0, "Vzz_axis": "along c (towards a neighbouring N)"}}}, "ground_state": {"method": "r²SCAN", "program": "dft", "energy_above_hull_meV_per_atom": 118, "magnetic_order": "none"}, "notes_on_the_results": {"notes": ["By Löwdin's projections, Ru's d orbitals hold 7.10 electrons, and dxy + dx²−y² − (dxz + dyz)/2 − dz² is +0.95, with z along the axis of Vzz. These counts move charge from anions to cations, so they compare only between sites with like neighbours, and to about 0.03 electron. A positive imbalance makes Vzz more positive, but uneven p orbitals, which aren't counted, often outweigh it."]}, "run_times": {"this_property": ["r²SCAN single point with electric field gradients, 2 runs (5 atoms): 28 s (1,764 k-points) and 43 s (3,564 k-points) on 4 vCPUs (Intel Xeon).", "r²SCAN single point (5 atoms, 784 k-points): 19 s on 4 vCPUs (Intel Xeon).", "Together these used 6.0 vCPU-minutes."]}}